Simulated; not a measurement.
{"formula": "C14H16Cu2I2N2S", "space_group": "P-1", "property": "relaxed structure and formation energy", "method": {"name": "r²SCAN+rVV10", "program": "dft", "known_error": "On molecular and organic crystals with hydrogen in our tests, none with a Hubbard U, it put 14 formation energies 0.1 eV per atom below their measured enthalpies, and made volumes 5% too small, on average. Its competing phases and elements may have used any of our builds. Put on one zero, their energies agreed within 0.13 meV per atom in nine of ten, but about one magnetic run in fifty ended in another state."}, "notes": ["The values with spin–orbit coupling rest on a further run, with no atom moved. All the others leave it out.", "The hull is built from a list of measured and predicted phases of these elements, in the same method. Most of those were relaxed by a learned potential and then loosely by DFT, which in a few left the potential's cell as it was.", "In our tests the cohesive energies of 22 transition metals missed by 0.4 eV per atom on average, and a compound carries its elements' errors in proportion.", "The formation energy leaves out zero-point energy, which matters with so much hydrogen.", "The cohesive energy is relative to free atoms, and not to free molecules.", "An organic compound can lie far above the hull and still keep, since its bonds change only over high barriers.", "The groups are judged by their atoms' distances, and leave out bonds to metals.", "A label such as N1 counts that element's sites, in the structure's order.", "Our list of phases has no other structure of this formula, so none was compared.", "r²SCAN binds monovalent Cu in halides too weakly against divalent Cu and the metal, by 0.3 to 0.5 eV for each Cu atom in our tests against measurement. So it makes the real CuCl, CuBr and CuI unstable, and halides with less Cu too stable.", "r²SCAN+rVV10 puts Cu's and Ag's filled d levels too high, so such a compound's gap is typically 0.6 to 1.1 eV too narrow, and can close."], "structure": {"cell": {"a": 9.236, "b": 10.191, "c": 10.195, "alpha": 103.69, "beta": 102.11, "gamma": 102.83}, "sites": [["N", "2i", 0.0698, 0.3883, 0.2911], ["N", "2i", 0.3545, 0.8736, 0.2179], ["H", "2i", 0.0383, 0.7447, 0.1619], ["H", "2i", 0.0437, 0.6121, 0.0148], ["H", "2i", 0.1056, 0.3037, 0.6144], ["H", "2i", 0.1697, 0.7239, 0.493], ["H", "2i", 0.1821, 0.8495, 0.7918], ["H", "2i", 0.2727, 0.5425, 0.7782], ["H", "2i", 0.2558, 0.5196, 0.0908], ["H", "2i", 0.2933, 0.7778, 0.9057], ["H", "2i", 0.2944, 0.9467, 0.5712], ["H", "2i", 0.3071, 0.1852, 0.6602], ["H", "2i", 0.3224, 0.4439, 0.5099], ["H", "2i", 0.3787, 0.4904, 0.3697], ["H", "2i", 0.3858, 0.6251, 0.5212], ["H", "2i", 0.3963, 0.8897, 0.7066], ["H", "2i", 0.4711, 0.905, 0.565], ["H", "2i", 0.4664, 0.4347, 0.7939], ["Cu", "2i", 0.1487, 0.2277, 0.2096], ["Cu", "2i", 0.2549, 0.0234, 0.1809], ["C", "2i", 0.0582, 0.3916, 0.641], ["C", "2i", 0.0824, 0.6302, 0.7621], ["C", "2i", 0.0963, 0.6246, 0.4193], ["C", "2i", 0.1001, 0.7196, 0.0831], ["C", "2i", 0.1499, 0.5221, 0.732], ["C", "2i", 0.1578, 0.5122, 0.3847], ["C", "2i", 0.1762, 0.7752, 0.8538], ["C", "2i", 0.2671, 0.7396, 0.1515], ["C", "2i", 0.3209, 0.5203, 0.4504], ["C", "2i", 0.3281, 0.6264, 0.1457], ["C", "2i", 0.4081, 0.9522, 0.6338], ["C", "2i", 0.4283, 0.2105, 0.715], ["C", "2i", 0.4838, 0.6526, 0.2118], ["C", "2i", 0.4966, 0.1013, 0.7125], ["S", "2i", 0.0811, 0.8436, 0.9825], ["I", "2i", 0.0768, 0.0475, 0.3496], ["I", "2i", 0.387, 0.2398, 0.1134]], "relaxed_in": "r²SCAN+rVV10", "before_relaxation": {"source": "a measured one from the Crystallography Open Database", "space_group": "P-1", "cell": {"a": 9.351, "b": 10.314, "c": 10.441, "alpha": 105.34, "beta": 102.11, "gamma": 102.07}, "sites": [["N", "2i", 0.0759, 0.3967, 0.2953], ["N", "2i", 0.3613, 0.8667, 0.2079], ["H", "2i", 0.0562, 0.736, 0.1498], ["H", "2i", 0.0572, 0.6237, 0.0155], ["H", "2i", 0.1025, 0.3148, 0.6187], ["H", "2i", 0.156, 0.7204, 0.4769], ["H", "2i", 0.1751, 0.832, 0.7904], ["H", "2i", 0.2502, 0.5384, 0.7644], ["H", "2i", 0.2651, 0.5299, 0.0822], ["H", "2i", 0.27, 0.7708, 0.89], ["H", "2i", 0.2937, 0.9663, 0.6145], ["H", "2i", 0.3244, 0.2091, 0.6944], ["H", "2i", 0.3306, 0.4849, 0.509], ["H", "2i", 0.3704, 0.507, 0.3763], ["H", "2i", 0.3751, 0.6362, 0.4985], ["H", "2i", 0.4061, 0.9087, 0.7031], ["H", "2i", 0.4352, 0.9345, 0.5682], ["H", "2i", 0.4753, 0.432, 0.8159], ["Cu", "2i", 0.1625, 0.2362, 0.2222], ["Cu", "2i", 0.2656, 0.0231, 0.1839], ["C", "2i", 0.0584, 0.3879, 0.6391], ["C", "2i", 0.0769, 0.6255, 0.7568], ["C", "2i", 0.0957, 0.633, 0.4168], ["C", "2i", 0.1059, 0.719, 0.0767], ["C", "2i", 0.146, 0.5208, 0.7267], ["C", "2i", 0.1601, 0.5242, 0.3834], ["C", "2i", 0.1677, 0.7712, 0.8469], ["C", "2i", 0.271, 0.7345, 0.1393], ["C", "2i", 0.3237, 0.5395, 0.4475], ["C", "2i", 0.3283, 0.6203, 0.1294], ["C", "2i", 0.3983, 0.9679, 0.6463], ["C", "2i", 0.4272, 0.2251, 0.7371], ["C", "2i", 0.4833, 0.6433, 0.1917], ["C", "2i", 0.4912, 0.1137, 0.7285], ["S", "2i", 0.0804, 0.8391, 0.98], ["I", "2i", 0.0902, 0.0531, 0.3513], ["I", "2i", 0.392, 0.2369, 0.1212]]}}, "values": {"formation_energy_eV_per_atom": -0.078, "energy_above_hull_meV_per_atom": 172, "cohesive_energy_eV_per_atom": 4.65, "band_gap_eV": 1.44, "gap_is_direct": false, "least_direct_gap_eV": 1.48, "density_g_per_cm3": 2.38, "volume_Å3_per_atom": 11.81, "magnetic_order": "none", "formation_energy_with_spin_orbit_eV_per_atom": -0.077, "band_gap_with_spin_orbit_eV": 1.43, "least_direct_gap_with_spin_orbit_eV": 1.47, "covalent_groups_of_non_metals_per_formula_unit": {"C14H16N2S": 1}, "dimensions_of_bonding": 0, "is_polar": false, "nearest_neighbours_Å": {"H–C": 1.08, "N–C": 1.35, "C–S": 1.82, "N–Cu": 2.01, "Cu–I": 2.58}, "neighbours": {"N1 and N2": "2 C at 1.35 Å (119° apart) and 1 Cu at 2.01 to 2.02 Å", "H1, H2, H3, H4, H5, H6, H7, H8, H9, H10, H11, H12, H13, H14, H15 and H16": "1 C at 1.08 to 1.10 Å", "Cu1 and Cu2": "1 N at 2.01 to 2.02 Å, 1 S at 2.37 to 2.40 Å, 1 Cu at 2.47 Å and 2 I at 2.58 to 2.64 Å [CuNSI₂, with angles of 86 to 128°]", "C1, C3, C5, C10, C12 and C13": "1 H at 1.08 to 1.09 Å and 2 C at 1.38 to 1.39 Å (C–C–C 119 to 120°)", "C2, C6, C8 and C14": "1 N at 1.35 Å and 2 C at 1.39 to 1.50 Å", "C4 and C7": "2 H at 1.09 Å (109° apart), 1 C at 1.50 Å and 1 S at 1.82 Å (C–C–S 110 to 111°)", "C9 and C11": "3 H at 1.09 to 1.10 Å and 1 C at 1.49 Å", "S": "2 C at 1.82 Å (97° apart) and 2 Cu at 2.37 and 2.40 Å", "I1 and I2": "2 Cu at 2.58 to 2.64 Å (56 to 57° apart)"}, "shortest_distances_of_other_pairs_Å": {"Cu–C": 2.86}, "lowest_mixture_of_other_formulas": [{"formula": "NH4I", "space_group": "P4/nmm", "share_of_atoms": 0.324, "formation_energy_eV_per_atom": -0.499, "structure_is_from": "the Materials Project"}, {"formula": "C", "share_of_atoms": 0.324}, {"formula": "CH4", "space_group": "I-43m", "share_of_atoms": 0.27, "formation_energy_eV_per_atom": -0.258, "structure_is_from": "the Materials Project"}, {"formula": "Cu3S2", "space_group": "P-42_1m", "share_of_atoms": 0.068, "formation_energy_eV_per_atom": -0.267, "structure_is_by_analogy": true}, {"formula": "Cu", "share_of_atoms": 0.013}], "energy_above_that_mixture_meV_per_atom": 172}, "measured": ["Measured at 163 K: a = 9.351 Å, b = 10.314 Å, c = 10.441 Å, α = 105.34°, β = 102.11° and γ = 102.07° (J. Chem. Soc., Dalton Trans., 2002; COD 7011406). The relaxed volume is 4.2% smaller. In the measured cell, the relaxed fractional coordinates put every atom but H within 0.25 Å of its measured place, and every H within 0.50 Å. A measured place of H is often rough, above all where it was found with X-rays, which hardly see H and put it too near the atom that it is bonded to."], "notes_on_the_results": {"notes": ["DFT reaches this structure both by itself and after a learned potential has taken the relaxation's first steps. No distortion of lower symmetry was looked for, except any that an order of spins or orbitals brings, so the crystal may be unstable against one.", "Through its 1 N, 1 S and 2 I, each Cu shares an edge with 1 Cu, and a corner with 1 Cu (Cu–S–Cu 148°). That count leaves out C.", "The strongest bonds, judged by their lengths, form separate Cu₄C₂₈N₄H₃₂S₂I₄ groups, and the shortest contact between those is H–H at 2.17 Å. Between atoms other than H it is C–C at 3.35 Å.", "The formation energy is relative to N₂ molecules, H₂ molecules, fcc Cu, graphite, orthorhombic S₈ and solid I₂.", "No moments survive from a start with parallel spins.", "The band gap is indirect, from Γ to the zone-boundary point k = (0, 0.5, −0.5). The least direct gap lies at a point near k = (0.13, 0.33, −0.25). Here k is in the reciprocal axes of the conventional cell."]}, "run_times": {"relaxation_and_ground_state": ["The learned potential PET-MAD, first guess at the structure, which DFT may not use (74 atoms): 58 s on 4 vCPUs (AMD EPYC).", "r²SCAN+rVV10 single point, 3 runs (74 atoms): from 14 s (8 k-points) to 62 s (18 k-points, spin-polarised) on 16 vCPUs (Intel Xeon), summing to 1.8 min.", "r²SCAN+rVV10 relaxation, 4 runs (74 atoms): from 42 s (8 k-points, 11 steps) to 97 s (18 k-points, 13 steps) on 16 vCPUs (Intel Xeon), summing to 4.4 min.", "r²SCAN+rVV10 single point with band energies, 2 runs (74 atoms, 18 k-points): 29 s (bands at 68 k-points) and 51 s (bands at 29 k-points) on 16 vCPUs (Intel Xeon).", "r²SCAN+rVV10+SOC single point with band energies (74 atoms, 8 k-points, bands at 13 k-points): 62 s on 16 vCPUs (Intel Xeon).", "Together these used 2.4 vCPU-hours."]}}